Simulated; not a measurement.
{"formula": "CaZrGeO5", "space_group": "P-1", "property": "Bader charges", "method": {"name": "r²SCAN, with Bader's analysis of the density", "program": "our DFT code", "known_error": "In our tests on over 100 crystals, our DFT code's and VASP's mean charges of an element differed by 0.01 e in the median, and by about 0.3 e at most, in perchlorates, where our DFT code's match a calculation with all the electrons."}, "notes": ["A Bader charge is not an oxidation state: in a salt it's usually smaller, and in an alloy it also counts how the atoms share the space.", "Our own script averages the atoms' charges, and gives any maximum of the density on a bond between two like atoms of a non-metal or metalloid to those atoms.", "The remaining notes are on the crystal's structure and ground state.", "The gap in r²SCAN is typically 20 to 30% too narrow, by our tests."], "values": {"mean_charges_e": {"Ca": 1.64, "Zr": 2.71, "Ge": 2.46, "O": -1.36}, "mean_basin_volumes_Å3": {"Ca": 12.4, "Zr": 10.0, "Ge": 7.9, "O": 15.2}}, "structure": {"cell": {"a": 5.579, "b": 5.79, "c": 7.47, "alpha": 104.41, "beta": 101.8, "gamma": 107.27}, "sites": [["Ca", "2i", 0.346, 0.6808, 0.2051], ["Zr", "1a", 0, 0, 0], ["Zr", "1b", 0, 0, 0.5], ["Ge", "2i", 0.3148, 0.6747, 0.7508], ["O", "2i", 0.0736, 0.6628, 0.8729], ["O", "2i", 0.1028, 0.9303, 0.2509], ["O", "2i", 0.2828, 0.3748, 0.6044], ["O", "2i", 0.3113, 0.8912, 0.6253], ["O", "2i", 0.3974, 0.2461, 0.0568]], "relaxed_in": "r²SCAN", "starting_structure": "a calculated one from the Materials Project"}, "ground_state": {"method": "r²SCAN", "program": "our DFT code", "energy_above_hull_meV_per_atom": 10, "magnetic_order": "none"}, "run_times": {"this_property": ["Our DFT code, r²SCAN single point with Bader charges (16 atoms, 210 k-points): 11 s on 16 vCPUs (AMD EPYC)."]}}